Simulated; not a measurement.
{"formula": "TaNb6Ge", "space_group": "R-3m", "property": "relaxed structure and formation energy", "method": {"name": "r²SCAN", "program": "dft", "known_error": "On alloys and other crystals with few anions or none in our tests, it missed measured formation enthalpies by 0.05 eV per atom and volumes by 1.5% on average. Its competing phases and elements may have used any of our builds. Put on one zero, their energies agreed within 0.13 meV per atom in nine of ten, but about one magnetic run in fifty ended in another state."}, "notes": ["A learned potential took the relaxation's first steps, and DFT finished it. No distortion of lower symmetry was looked for, except any that an order of spins or orbitals brings, so the crystal may be unstable against one.", "The values with spin–orbit coupling rest on a further run, with no atom moved. All the others leave it out.", "The hull is built from a list of measured and predicted phases of these elements, in the same method. Most of those were relaxed by a learned potential and then loosely by DFT, which in a few left the potential's cell as it was.", "In our tests the cohesive energies of 22 transition metals missed by 0.4 eV per atom on average, and a compound carries its elements' errors in proportion.", "The states at the Fermi level are averaged over about 0.1 eV.", "A label such as Nb1 counts that element's sites, in the structure's order.", "The formation energy is relative to bcc Ta, bcc Nb and diamond Ge.", "Our list of phases has no other structure of this formula, so none was compared."], "values": {"formation_energy_eV_per_atom": -0.103, "energy_above_hull_meV_per_atom": 91, "cohesive_energy_eV_per_atom": 6.41, "band_gap_eV": 0.0, "states_at_fermi_level_per_eV_per_atom": 0.76, "unenhanced_sommerfeld_coefficient_mJ_per_K2_per_mol_of_atoms": 1.79, "density_g_per_cm3": 9.56, "volume_Å3_per_atom": 17.6, "magnetic_order": "none", "formation_energy_with_spin_orbit_eV_per_atom": -0.104, "band_gap_with_spin_orbit_eV": 0.0, "states_at_fermi_level_with_spin_orbit_per_eV_per_atom": 0.77, "dimensions_of_bonding": 3, "is_polar": false, "nearest_neighbours_Å": {"Nb–Nb": 2.8, "Nb–Ge": 2.82, "Ta–Nb": 2.82}, "neighbours": {"Ta": "14 Nb (2 at 2.82, 6 at 2.84 and 6 at 3.32 Å)", "Nb1": "10 Nb (4 at 2.80 to 2.81 and 6 at 3.25 to 3.31 Å), 1 Ta at 2.82 Å and 3 Ge at 2.84 Å", "Nb2": "8 Nb at 2.80 to 2.94 Å, 3 Ge at 3.24 Å and 3 Ta at 3.32 Å", "Nb3": "1 Ge at 2.82 Å, 3 Ta at 2.84 Å and 10 Nb at 2.85 to 3.30 Å", "Ge": "14 Nb (2 at 2.82, 6 at 2.84 and 6 at 3.24 Å)"}, "lowest_mixture_of_other_formulas": [{"formula": "Ta3Nb13", "space_group": "Amm2", "share_of_atoms": 0.588, "formation_energy_eV_per_atom": -0.003, "structure_is_from": "Alexandria"}, {"formula": "Nb2Ge", "space_group": "Pnma", "share_of_atoms": 0.375, "formation_energy_eV_per_atom": -0.511, "structure_is_from": "Alexandria"}, {"formula": "Ta2Nb3", "space_group": "C2/m", "share_of_atoms": 0.037, "formation_energy_eV_per_atom": -0.005, "structure_is_by_analogy": true}], "energy_above_that_mixture_meV_per_atom": 91}, "structure": {"cell": {"a": 4.629, "c": 22.765}, "sites": [["Ta", "3a", 0, 0, 0], ["Nb", "6c", 0, 0, 0.1239], ["Nb", "6c", 0, 0, 0.2469], ["Nb", "6c", 0, 0, 0.376], ["Ge", "3b", 0, 0, 0.5]], "relaxed_in": "r²SCAN", "before_relaxation": {"source": "a calculated one from the Alexandria database", "space_group": "R-3m", "cell": {"a": 4.656, "c": 22.891}, "sites": [["Ta", "3a", 0, 0, 0], ["Nb", "6c", 0, 0, 0.1237], ["Nb", "6c", 0, 0, 0.2471], ["Nb", "6c", 0, 0, 0.3758], ["Ge", "3b", 0, 0, 0.5]]}}, "notes_on_the_results": {"notes": ["No lower state came from starting with parallel or opposed spins."]}, "run_times": {"relaxation_and_ground_state": ["The learned potential PET-MAD, first guess at the structure, which DFT may not use (8 atoms): 11 s on 4 vCPUs (AMD EPYC).", "r²SCAN single point, 19 runs: from 10 s (8 atoms, 64 k-points, spin-polarised) to 36 s (16 atoms, 128 k-points, spin-polarised, light settings) on 4 vCPUs (Intel Xeon), summing to 5.6 min.", "r²SCAN relaxation (8 atoms, 256 k-points, 7 steps): 20 s on 4 vCPUs (Intel Xeon).", "r²SCAN single point with band energies (8 atoms, 392 k-points, bands at 154 k-points): 22 s on 4 vCPUs (Intel Xeon).", "r²SCAN single point with density of states (8 atoms, 196 k-points, 1,568-point k-mesh for the density of states): 15 s on 4 vCPUs (Intel Xeon).", "r²SCAN+SOC single point with density of states (8 atoms, 196 k-points, 1,568-point k-mesh for the density of states): 23 s on 16 vCPUs (Intel Xeon).", "Together these used 33 vCPU-minutes."]}}